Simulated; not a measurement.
{"formula": "LiInTeS4", "space_group": "Imma", "property": "spin–orbit splittings at the band edges", "method": {"name": "r²SCAN with spin–orbit coupling", "program": "dft", "known_error": "In our tests on 11 semiconductors with no atom heavier than tellurium, r²SCAN's split-off energies were typically 5% under the measured ones (in Carrier and Wei, arXiv:cond-mat/0403409), while its gaps are usually too narrow, and its spin splittings have had only one test against measurement (Sakano et al., arXiv:1205.3005)."}, "notes": ["The bands, and so the gap, were made self-consistent with spin–orbit coupling, with no atom moved.", "The crystal has an inversion, which with time reversal keeps every level twofold, so no band's spins are split.", "Coordinates of k are in the reciprocal axes of the conventional cell."], "caution": "The crystal's structure or ground state is in some doubt; see the notes after the results.", "structure": {"cell": {"a": 7.599, "b": 7.692, "c": 10.993}, "sites": [["Li", "4e", 0, 0.25, 0.6373], ["In", "4c", 0.25, 0.25, 0.25], ["Te", "4a", 0, 0, 0], ["S", "8h", 0, 0.0169, 0.2431], ["S", "8i", 0.2457, 0.25, 0.0066]], "relaxed_in": "r²SCAN", "starting_structure": "a calculated one from the Alexandria database"}, "values": {"r²SCAN_gap_without_the_coupling_eV": 0.96, "r²SCAN_gap_with_the_coupling_eV": 0.91, "valence_top_at": "zone-boundary point k = (0, 0, 1)", "conduction_bottom_at": "zone-boundary point k = (0.5, 0, 0.5)", "valence_spin_splitting_meV": 0, "valence_spin_splitting_coefficient_α_eV_Å": 0, "conduction_spin_splitting_meV": 0, "conduction_spin_splitting_coefficient_α_eV_Å": 0}, "ground_state": {"method": "r²SCAN", "program": "dft", "energy_above_hull_meV_per_atom": 50, "magnetic_order": "none"}, "notes_on_the_results": {"notes": ["Without the coupling, neither edge is a threefold level that lies clear of the other bands, so no split-off energy is given.", "The remaining notes are on the crystal's structure and ground state.", "Without spin–orbit coupling, a narrow gap in r²SCAN of a compound of Sb, Te, Hg or Tl can be too wide as well as too narrow."]}, "run_times": {"this_property": ["r²SCAN+SOC single point with band energies (14 atoms, 3×3×3 k-mesh, with a search for the band edges over many further k-points): 14 s on 16 vCPUs (Intel Xeon)."]}}